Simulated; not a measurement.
{"formula": "Sr3Ti2O7", "space_group": "I4/mmm", "property": "point defect", "of": {"defect": "Li on Sr's site", "site": ["Sr", "4e", 0, 0, 0.1843]}, "method": {"name": "DD-RSH-CAM supercell at one k-point, with the atoms relaxed from where r²SCAN left them after a search in PBEsol, and corrected for its size, with r²SCAN's changes of energy in a larger supercell of 240 atoms", "program": "VASP 6.6.1, with our DFT code for the band gap and the permittivities, and pydefect 0.10.1 for the correction", "known_error": "Four deep acceptors' levels were 0.4 to 1.2 eV deeper than measured; those tests had no larger supercell and no relaxation in the hybrid."}, "notes": ["Only the nearest neighbours are listed, so longer bonds may be left out. An element's sites are numbered in the order in which the structure lists them.", "The remaining notes are on the crystal's structure and ground state.", "The gap in r²SCAN is typically 20 to 30% too narrow, by our tests."], "values": {"host_band_gap_eV": 4.67, "stable_charges": [2, -1], "further_charges_may_be_stable": true, "transition_levels": [{"charges": "+2/-1", "above_valence_band_eV": 1.79, "below_conduction_band_eV": 2.88}]}, "structure": {"cell": {"a": 3.902, "c": 20.343}, "sites": [["Sr", "2a", 0, 0, 0], ["Sr", "4e", 0, 0, 0.1843], ["Ti", "4e", 0, 0, 0.4024], ["O", "2b", 0, 0, 0.5], ["O", "4e", 0, 0, 0.3064], ["O", "8g", 0, 0.5, 0.0961]], "relaxed_in": "r²SCAN", "starting_structure": "a measured one from the Crystallography Open Database"}, "ground_state": {"method": "r²SCAN", "program": "our DFT code", "energy_above_hull_meV_per_atom": 0, "magnetic_order": "none"}, "notes_on_the_results": {"notes": ["Charges from +3 to −1 were calculated, in a supercell of 108 atoms whose images lie 11.7 Å apart. There, at one mean-value k-point, away from Γ, VASP relaxed 48 defect structures with PBEsol, and then, with r²SCAN, the best at each charge that the defect held. A relaxation stops, often at its first step in the second functional, once it is predicted to gain under 4 meV more in the first or 8 meV in the second, and that gain is counted. One that runs out of steps may have up to 50 meV left. The size correction (after Kumagai and Oba) uses a static permittivity of 28 to 183 by axis. Each of two sites of Sr had its own search through the charges. The numbers here are for the site Sr2, on which the defect costs least in r²SCAN, to within 0.05 eV, at a charge of +2.", "VASP then relaxed the perfect cell and five of the defect's structures in DD-RSH-CAM, on the same lattice. The perfect cell's atoms moved by up to 0.03 Å, which gained 0.15 eV, and the defect's structures were given the same moves beforehand. The valence-band top is the perfect cell's highest level, moved by r²SCAN's step from its k-point to the true top. The gap of 4.67 eV is DD-RSH-CAM's by our DFT code on r²SCAN's structure, plus the 0.05 eV by which relaxing widened it at the cell's k-point. DD-RSH-CAM's share of exact exchange falls from 100% at short range to 20% at long range, which is the inverse of the crystal's electronic permittivity, and is half way between at 0.3 Å. Where a band edge is made of d levels whose shell isn't full, DD-RSH-CAM's gap can be far too wide: by 1 to 3 eV in the monoxides from MnO to NiO (Liu et al., 2020, J. Phys.: Condens. Matter 32, 015502). In our tests it is 0.7 eV too wide in TiO₂, whose shell is empty, and in LiCoO₂, whose cobalt has no moment, it is 6.5 eV where HSE06 gives 4.2.", "With r²SCAN, VASP also relaxed the states that are stable or nearly so in a larger supercell, of 240 atoms whose images lie 15.3 Å apart, and corrected them likewise. That changed their energies by 0.00 eV at +2, +0.01 eV at +1, 0.00 eV at 0 and 0.00 eV at −1. DD-RSH-CAM wasn't run in that cell, and its energies at those charges are given the same changes.", "As the Fermi level rises through the gap, the defect's charge goes from +2 to −1. (+2/−1) lies 1.79 eV above the valence-band top and 2.88 eV below the conduction-band bottom. It takes more than one electron at once (negative U), and there the charge +1 lies 0.03 eV higher and 0 lies 0.34 eV higher.", "Counting from the valence-band top, the study from r²SCAN's energies, in HSE06's gap of 3.4 eV, has (+2/−1) at 0.93 eV. That puts (+2/−1) 2.51 eV below HSE06's conduction-band bottom.", "At a charge of −1, it has 4 O at 2.25 to 2.46 Å, where Sr had 9 O at 2.52 to 2.76 Å (of which 5 O are now 3.02 to 3.49 Å away), and lies 0.8 Å off the site. At a charge of +2, with one unpaired electron and 95% of the atoms' spin on two O, it has 6 O at 2.06 to 2.75 Å, where Sr had 9 O at 2.52 to 2.76 Å (of which 3 O are now 3.12 to 3.19 Å away), and lies 0.9 Å off the site, and one O atom has moved 2.2 Å off its site, and two O have formed a bond of 1.31 Å.", "At a charge of +3 the run of a structure that isn't among the stable ones in r²SCAN didn't finish soundly, and is left out.", "The defect's own relaxation in DD-RSH-CAM gained 0.20 eV at +2, 0.10 eV at +1, 0.06 eV at 0 and 0.04 eV at −1.", "The following capture's numbers are only for information, and aren't settled, since one of its two states isn't counted as stable. At a charge of 0 the defect can capture an electron from the conduction-band bottom, which frees 3.22 eV. The atoms then move, by 3.1 amu^½ Å in mass-weighted distance, and give 1.61 eV to phonons, so the emission peaks at 1.61 eV. Of that relaxation, 0.38 eV is the correction for the cell's size, mostly for the ions' polarisation beyond it. The motion and its forces are only those within the cell. By the forces that set off that motion, the phonons' mean energy is 48 meV, and so the Huang–Rhys factor is 34. That makes the band 0.65 eV wide at half its height in the cold, and 0.76 eV at 300 K. The two states' parabolas cross 0.41 eV up, which is the classical barrier to capture without light. Any error in DD-RSH-CAM's gap passes into these energies. This capture is at the level (0/−1), 1.45 eV above the valence-band top and 3.22 eV below the conduction-band bottom. That isn't among the levels above, since the state at a charge of 0 misses being stable by 0.34 eV where it comes nearest. In that state, with one unpaired electron and 90% of the atoms' spin on one O, it has 5 O at 2.12 to 2.80 Å, where Sr had 9 O at 2.52 to 2.76 Å (of which 4 O are now 2.93 to 3.64 Å away), and lies 0.9 Å off the site.", "The levels on the other site are only for information, and are from r²SCAN's energies in the first supercell, counted from HSE06's valence-band top. On Sr1 it costs 0.44 eV more in mid-gap, and has (+1/−1) at 0.61 eV."]}, "run_times": {"this_property": ["Our DFT code, r²SCAN DFPT permittivity and Born charges with their ground state (12 atoms, 100 k-points, further k-points of its own for the field's response): 11 s on 16 vCPUs (AMD EPYC).", "Our DFT code, RPA@r²SCAN dielectric matrix at one q-point with its ground state (12 atoms, 9 k-points, 646 empty bands, 150 eV screening cutoff): 6 s on 16 vCPUs (AMD EPYC).", "Our DFT code, DD-RSH-CAM single point (12 atoms, 64 k-points): 10 min on 16 vCPUs (Intel Xeon).", "Our DFT code, DD-RSH-CAM's screened stand-in single point with band energies (12 atoms, 64 k-points, bands at 4 k-points): 22 min on 16 vCPUs (Intel Xeon).", "Our DFT code, r²SCAN single point (12 atoms, 64 k-points): 7 s on 4 vCPUs (AMD EPYC).", "Our DFT code, HSE06 single point with band energies (12 atoms, 64 k-points, bands at 4 k-points): 12 min on 16 vCPUs (AMD EPYC).", "Our DFT code, r²SCAN single point with band energies (12 atoms, 144 k-points, bands at 4 k-points): 9 s on 4 vCPUs (AMD EPYC).", "Our DFT code, r²SCAN DFPT Γ-point phonons, permittivity and Born charges with their ground state (12 atoms, 100 k-points, further k-points of its own for the field's response): 16 s on 16 vCPUs (AMD EPYC).", "pydefect, finite-size charge corrections, 82 runs: 2 to 5 s each on 4 vCPUs, summing to 4.1 min.", "Its runs, timed or not, include those on the perfect crystal, and the semilocal search for the defect's structures."]}}